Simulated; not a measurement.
{"formula": "Cr5Se8", "space_group": "C2/m", "property": "electric field gradients and quadrupole couplings", "method": {"name": "r²SCAN", "program": "dft", "known_error": "In our tests on 74 crystals, none a known magnet or with a U, 83 quadrupole couplings lay typically 10% from the measured ones, but small ones can be far off, and in four salts with nearly degenerate d orbitals Fe's Mössbauer splittings were mostly 1.6 to 3 times too large."}, "notes": ["The gradients are for atoms at rest. Vzz is the tensor's principal value of largest size. A coupling is the size of eQVzz/h, for the isotope's tabulated quadrupole moment Q (Stone, IAEA, INDC(NDS)-0833, 2021). A site's number counts its element's sites in the structure's order.", "The gradients are those of the magnetic state, whose order, uneven filling of the orbitals or slight distortion can give a site a gradient or an asymmetry that the structure's symmetry forbids. Where it makes a site's atoms differ, the largest is given. An NQR line leaves out the hyperfine field of that order, which would split it.", "The remaining notes are on the crystal's structure and ground state.", "Without a U, r²SCAN can turn an insulating sulfide or selenide with moments into a metal, as r²SCAN did GaV₄S₈ in our tests, though most such metals had no gap in HSE06 either.", "r²SCAN can give a metal moments that are too large, or that the real one lacks, and can choose the wrong order.", "r²SCAN's large moments on Cr made several metals' volumes over 5% too large in our tests."], "caution": "Some of these results are doubtful; see the notes after them.", "structure": {"cell": {"a": 11.695, "b": 7.244, "c": 8.51, "beta": 132.38}, "sites": [["Cr", "2a", 0, 0, 0], ["Cr", "4h", 0, 0.2702, 0.5], ["Cr", "4i", 0.2693, 0, 0.0095], ["Se", "4i", 0.0225, 0, 0.3226], ["Se", "4i", 0.4549, 0, 0.6672], ["Se", "8j", 0.2127, 0.241, 0.1694]], "relaxed_in": "r²SCAN", "starting_structure": "a calculated one from the Materials Project"}, "values": {"sites": {"Cr1": {"Vzz_1e21_V_per_m2": -1.23, "asymmetry": 0.05, "Vzz_axis": "at 51° to its shortest bond (to Se)", "isotope": "53Cr", "quadrupole_coupling_size_MHz": 4.48, "highest_NQR_line_MHz": 2.24}, "Cr2": {"Vzz_1e21_V_per_m2": 1.0, "asymmetry": 0.68, "Vzz_axis": "at 69° to its shortest bond (to Se)", "isotope": "53Cr", "quadrupole_coupling_size_MHz": 3.63, "highest_NQR_line_MHz": 1.95}, "Cr3": {"Vzz_1e21_V_per_m2": -1.39, "asymmetry": 0.09, "Vzz_axis": "towards a neighbouring Se", "isotope": "53Cr", "quadrupole_coupling_size_MHz": 5.04, "highest_NQR_line_MHz": 2.52}, "Se1": {"Vzz_1e21_V_per_m2": 8.09, "asymmetry": 0.76}, "Se2": {"Vzz_1e21_V_per_m2": 7.19, "asymmetry": 0.86}, "Se3": {"Vzz_1e21_V_per_m2": 6.29, "asymmetry": 0.29}}}, "ground_state": {"method": "r²SCAN", "program": "dft", "energy_above_hull_meV_per_atom": 4, "magnetic_order": "ferromagnetic"}, "notes_on_the_results": {"notes": ["By Löwdin's projections, Cr1's d orbitals hold 4.76 electrons, and dxy + dx²−y² − (dxz + dyz)/2 − dz² is −0.06, with z along the axis of Vzz; Cr2's d orbitals hold 4.76 electrons, and dxy + dx²−y² − (dxz + dyz)/2 − dz² is +0.05, with z along the axis of Vzz; Cr3's d orbitals hold 4.78 electrons, and dxy + dx²−y² − (dxz + dyz)/2 − dz² is −0.02, with z along the axis of Vzz. These counts move charge from anions to cations, so they compare only between sites with like neighbours, and to about 0.03 electron. A positive imbalance makes Vzz more positive, but uneven p orbitals, which aren't counted, often outweigh it.", "At Se1, Se2 and Se3, a coarser mesh of k-points may change the gradient by up to a quarter, or by 0.04 × 10²¹ V/m² where it is small.", "Where the asymmetry is near 1, Vzz's sign and axis say little."]}, "run_times": {"this_property": ["r²SCAN single point with electric field gradients, 2 runs (13 atoms, spin-polarised): 42 s (7×7×7 k-mesh) and 95 s (720 k-points) on 16 vCPUs (AMD EPYC).", "r²SCAN single point (13 atoms, 360 k-points, spin-polarised): 69 s on 16 vCPUs (AMD EPYC).", "Together these used 55 vCPU-minutes."]}}